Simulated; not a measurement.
{"formula": "Ca2YHfAs4", "space_group": "P2/m", "property": "optical response and colour of a metal", "method": {"name": "r²SCAN", "program": "dft", "known_error": "In our tests on 21 metals, its reflectance near 633 nm missed the measured one by 4 percentage points in the median, but by 19 to 28 in copper, TiN and AuAl₂, and in an earlier test by 38 in VN."}, "notes": ["The spectrum is that of independent particles, without local fields or spin–orbit coupling. The free electrons' damping isn't calculated, but taken as 0.1 eV. The transitions between bands are smeared by 0.1 eV, and their lifetimes, which would smooth peaks and dips, are left out.", "A reflectance is a flat surface's at normal incidence, and the colour is that of its mirror reflection in daylight. They and ε are means over polarisations. The film is free-standing and has that mean ε, and the sunlight is AM1.5G. The sphere is far smaller than the wavelength, and a value for a range is a mean over photon energy.", "The lowest plasmon is taken as the first energy at which ε₁ rises through zero with an ε₂ under 2, or under 5 if that zero is sharp. The strongest peak of energy loss can lie far higher. Over 8 eV ε₁ often grazes zero, so the plasmon can be many eV wide, and another zero could have counted. Its energy hasn't been tested against measurement."], "structure": {"cell": {"a": 7.027, "b": 4.031, "c": 7.214, "beta": 108.65}, "sites": [["Ca", "1a", 0, 0, 0], ["Ca", "1e", 0.5, 0.5, 0], ["Y", "1f", 0, 0.5, 0.5], ["Hf", "1g", 0.5, 0, 0.5], ["As", "2m", 0.2577, 0, 0.7321], ["As", "2n", 0.2703, 0.5, 0.2743]], "relaxed_in": "r²SCAN", "starting_structure": "a calculated one from the Alexandria database"}, "values": {"unscreened_plasma_energy_of_free_electrons_eV": 2.88, "least_unscreened_plasma_energy_over_polarisations_eV": 2.31, "polarisation_of_plasmon_and_onset": "in the direction in which the crystal conducts best", "lowest_plasmon_eV": 16.11, "interband_onset_eV": null, "reflectance_percent": {"450 nm": 30, "550 nm": 37, "633 nm": 36, "650 nm": 37}, "permittivity_at_633_nm": {"ε1": 4.1, "ε2": 9.7}, "interband_ε2": {"0.5 eV": 11, "0.75 eV": 18, "1 eV": 9.0, "1.25 eV": 10, "1.5 eV": 12, "2 eV": 9.5, "3 eV": 5.3, "5 eV": 9.7}, "colour_CIELAB": {"L*": 67, "a*": -4, "b*": 8, "C*": 9}, "sunlight_absorbed_by_an_opaque_piece_percent": 61, "daylight_through_a_10_nm_film_percent": 42, "width_of_hyperbolic_range_eV": 0.0, "absorption_of_a_small_sphere_in_water_um2_per_um3": {"400 to 700 nm": 20, "700 to 1350 nm": 8.3}, "mean_interband_ε2_from_800_to_2500_nm": 13}, "ground_state": {"method": "r²SCAN", "program": "dft", "energy_above_hull_meV_per_atom": 58, "magnetic_order": "none"}, "notes_on_the_results": {"notes": ["The free electrons' plasma energy is 2.88 eV (3.1 along b, 3.1 along a and 2.3 perpendicular to the ab plane). The plasmon is given for light polarised in the direction in which the crystal conducts best. That polarisation's ε₁ first rises through zero at 1.01 eV, but with an ε₂ of 10 that is too damped to count as a plasmon. The lowest zero that is sharp, or has little loss, is the plasmon at 16.11 eV.", "Up to 8 eV, the mean ε₂ of the transitions between bands has local peaks of 20 at 0.7 eV, 12 at 1.5 eV and 9.9 at 4.8 eV. For light polarised in the direction in which the crystal conducts best, the ε₂ of the transitions between bands is already over 1 at 0.3 eV, the lowest energy that is looked at, so no onset is given. A clear window, in which it stays under 1 just above the plasmon, is looked for only where the plasmon lies under 5 eV.", "At 633 nm, depending on the polarisation, the reflectance runs from 32 to 39%, a contrast of 8 points by the unrounded values.", "Between 0.5 and 5 eV, a small sphere of it in water absorbs with its most prominent peak at 2.84 eV, where its cross-section for each volume is 26 μm² per μm³ and ε is 1.2 + 5.8i for the polarisation that absorbs most. By 5 eV that cross-section has risen further, to 39. The sphere's plasmon needs ε₁ near −3.5 and a small ε₂.", "From 0.46 eV to 1.06 eV, ε₁ is negative for one polarisation and positive for another, and that is the widest of several such stretches. But to count as hyperbolic it has to be larger in size than ε₂ in both, and no such range is 0.05 eV wide. Within that stretch it comes nearest at 0.91 eV, where ε is −6.0 + 13i along a and 4.9 + 10i perpendicular to the ab plane."]}, "run_times": {"this_property": ["r²SCAN single point with independent-particle optics (8 atoms, 324 k-points, 134 bands, k·p interpolation between the k-points): 2.1 min on 4 vCPUs (AMD EPYC)."]}}